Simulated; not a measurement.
{"material": "amorphous Ti₀.₇Al₀.₃O₁.₈₅ on Si₃Ge", "family": "amorphous insulators on silicon, germanium and other cubic channels", "design": {"channel": "Si3Ge", "host": "Ti", "guest": "Al", "share": 0.3, "nitrogen": 0}, "what": "one cell of amorphous Ti₀.₇Al₀.₃O₁.₈₅", "formula": "Al12Ti28O74", "method": "Quenched from the melt with the learned potential PET-MAD, which also gave the vibrations, and relaxed with its cell in r²SCAN (our DFT code). The gap with vibrations is from one snapshot, so its difference from the gap at rest is noisy. A gap is at Γ. It passes over one filled level for every 20 anions, and up to as many empty ones that are spread over fewer than ten atoms. The number of empty levels that are passed over is 0 in r²SCAN, 0 in HSE06, and in dielectric-dependent PBE0 0 at rest and 2 in the snapshot. So those four gaps may not all end on the same level. With no empty level passed over in each, and the same filled ones, the gaps would be 3.46, 4.68, 5.41 and 4.87 eV. Our DFT code is version 0.2.0, and VASP is version 6.6.1, in our patched build r10. PET-MAD gives forces in two ways, as the gradient of its energy and by a quicker direct prediction, which needn't agree with it. This cell was quenched with the gradient, and the glasses in the method's own check against measurements with the direct forces. The optical permittivity is from r²SCAN in VASP.", "check_against_measurements": {"summary": "This method failed its check, against internal photoemission from one group on 12 channels and photoemission from seven groups on silicon. Between channels, a change in the insulator's conduction edge over the channel's valence edge was 0.68 eV off (root mean square), where 0.5 was allowed and predicting no change gives 0.70. A change of insulator was 0.69 eV off for electrons, against 0.64, and 0.87 for holes, against 0.92. Without silica, both were about twice as far off as predicting no change. Against internal photoemission, the conduction edges of insulators other than silica lay 0.5 eV too low on silicon, on average, and 0.5 eV too high on germanium. Barriers for holes were 0.7 eV too high on average, and Al₂O₃'s and HfO₂'s on silicon 0.9 to 2.3 eV too high. Nine of the alloy channels weren't compared, SiGe among them. The channel's gap, which the barrier for electrons subtracts, is unchecked, as are the density, the permittivity and the bonds.", "properties": {}}, "caveats": ["By our own rule, a cell is partly crystallised if its cations' strongest Bragg peak is over half a perfect crystal's. Glassy ones have 0.15 to 0.4 of it, and some lie between.", "The hybrid's gaps of these glasses can miss those of real films by about 2 eV either way. Silica's is 9.9 eV against a measured 8.9 (Afanas'ev and Stesmans, 2000)."], "quench_ps": 13.8, "partly_crystallised": false, "density_g_cm3": 3.286, "optical_permittivity_zz": 4.064, "gap_ev": {"r2scan": 3.462, "hse06": 4.68, "dielectric_dependent_pbe0": 5.41, "dielectric_dependent_pbe0_with_vibrations": 5.189}, "cations": {"Al": {"anions_around": 4.5, "median_bond_angstrom": 1.808}, "Ti": {"anions_around": 5.393, "median_bond_angstrom": 1.935}}, "largest_force_left_ev_angstrom": 0.022, "structure_from_learned_potential": {"lattice_angstrom": [[11.31, 0.0, 0.0], [0.0, 11.31, 0.0], [0.0, 0.0, 11.31]], "sites_fractional": [["O", 0.5025, 0.0354, 0.4198], ["Al", 0.6608, 0.0704, 0.1617], ["O", 0.5993, 0.6069, 0.1365], ["O", 0.8481, 0.1315, 0.6267], ["Ti", 0.9626, 0.7027, 0.2432], ["O", 0.6889, 0.4617, 0.5723], ["Ti", 0.4381, 0.8112, 0.8726], ["O", 0.2701, 0.4348, 0.3701], ["Ti", 0.6979, 0.6213, 0.5161], ["O", 0.7937, 0.4999, 0.015], ["O", 0.153, 0.7576, 0.5191], ["Ti", 0.3142, 0.2983, 0.4698], ["O", 0.2221, 0.2823, 0.1623], ["Ti", 0.049, 0.2186, 0.8609], ["O", 0.4746, 0.7158, 0.0], ["O", 0.691, 0.0782, 0.8328], ["Ti", 0.1495, 0.6494, 0.6363], ["Ti", 0.3157, 0.4194, 0.2078], ["O", 0.2591, 0.0389, 0.1426], ["Ti", 0.1112, 0.8907, 0.4305], ["O", 0.4654, 0.1994, 0.8479], ["O", 0.9844, 0.9668, 0.5132], ["O", 0.476, 0.6675, 0.7769], ["O", 0.6656, 0.9441, 0.2456], ["O", 0.9338, 0.3061, 0.1297], ["Ti", 0.8017, 0.3444, 0.0337], ["O", 0.7194, 0.3882, 0.1942], ["O", 0.3902, 0.9591, 0.9217], ["Ti", 0.404, 0.5095, 0.7777], ["O", 0.7962, 0.1236, 0.1195], ["O", 0.9938, 0.5944, 0.9516], ["Ti", 0.385, 0.0058, 0.5422], ["O", 0.8344, 0.6967, 0.1358], ["O", 0.9412, 0.8066, 0.3662], ["O", 0.8509, 0.6756, 0.5396], ["O", 0.0546, 0.1455, 0.2432], ["O", 0.8957, 0.7882, 0.904], ["Al", 0.0941, 0.3952, 0.6307], ["Ti", 0.3376, 0.2067, 0.7298], ["O", 0.6845, 0.7159, 0.6807], ["O", 0.9939, 0.3327, 0.5253], ["Ti", 0.5949, 0.3429, 0.584], ["Ti", 0.2038, 0.6558, 0.1289], ["O", 0.0859, 0.3494, 0.966], ["Al", 0.1227, 0.5091, 0.3749], ["Al", 0.9051, 0.1709, 0.2101], ["Ti", 0.0569, 0.7603, 0.9152], ["O", 0.4649, 0.3733, 0.7067], ["O", 0.1014, 0.5059, 0.7472], ["O", 0.0353, 0.289, 0.7327], ["O", 0.1529, 0.9049, 0.9569], ["Al", 0.5212, 0.1929, 0.3864], ["O", 0.112, 0.9664, 0.7158], ["O", 0.121, 0.635, 0.2826], ["Ti", 0.459, 0.707, 0.1758], ["Al", 0.1879, 0.8995, 0.1239], ["O", 0.4535, 0.3789, 0.1552], ["O", 0.8701, 0.1838, 0.3654], ["O", 0.9458, 0.0875, 0.8218], ["Al", 0.5901, 0.3145, 0.1517], ["Al", 0.5887, 0.6029, 0.9777], ["O", 0.6837, 0.5683, 0.3599], ["Ti", 0.8408, 0.8332, 0.4984], ["Ti", 0.2244, 0.1423, 0.2511], ["O", 0.6509, 0.211, 0.4922], ["O", 0.3664, 0.2025, 0.3314], ["O", 0.3536, 0.0411, 0.7105], ["O", 0.8495, 0.8798, 0.6813], ["O", 0.2021, 0.6514, 0.9592], ["O", 0.2935, 0.4557, 0.8675], ["O", 0.3524, 0.5864, 0.2022], ["O", 0.3108, 0.823, 0.7656], ["Ti", 0.4337, 0.7137, 0.6221], ["Al", 0.0833, 0.357, 0.1331], ["O", 0.5912, 0.1881, 0.243], ["O", 0.1051, 0.5251, 0.5285], ["O", 0.0722, 0.7661, 0.1103], ["O", 0.6906, 0.7784, 0.444], ["O", 0.4599, 0.8639, 0.5643], ["Ti", 0.1292, 0.5042, 0.9073], ["O", 0.176, 0.2071, 0.4249], ["Al", 0.7818, 0.126, 0.4835], ["Al", 0.5657, 0.3271, 0.8564], ["O", 0.9028, 0.5633, 0.289], ["Ti", 0.5369, 0.0461, 0.8944], ["O", 0.6719, 0.2928, 0.7409], ["Ti", 0.6015, 0.9025, 0.3788], ["O", 0.2423, 0.3258, 0.6227], ["O", 0.8636, 0.278, 0.8976], ["O", 0.5828, 0.882, 0.8315], ["O", 0.2099, 0.1589, 0.8297], ["Ti", 0.9567, 0.9994, 0.6765], ["O", 0.5219, 0.6267, 0.5367], ["O", 0.4969, 0.7911, 0.2996], ["Ti", 0.7336, 0.7996, 0.7928], ["O", 0.4833, 0.344, 0.4542], ["O", 0.3037, 0.7886, 0.1368], ["O", 0.3971, 0.1795, 0.5688], ["O", 0.1355, 0.9097, 0.2784], ["Ti", 0.7939, 0.1811, 0.7801], ["O", 0.179, 0.4856, 0.1129], ["O", 0.3071, 0.6011, 0.6523], ["Al", 0.8465, 0.6513, 0.9841], ["O", 0.2471, 0.9772, 0.4772], ["O", 0.5347, 0.4798, 0.8954], ["Ti", 0.0242, 0.2585, 0.3966], ["O", 0.0565, 0.3875, 0.2982], ["O", 0.7065, 0.6804, 0.9125], ["O", 0.0841, 0.7334, 0.7612], ["Ti", 0.2351, 0.9627, 0.8155], ["O", 0.7426, 0.9783, 0.4656], ["O", 0.5686, 0.0489, 0.0412], ["Ti", 0.7481, 0.551, 0.2208], ["O", 0.6375, 0.2959, 0.0004]]}, "structure_after_r2scan": {"lattice_angstrom": [[11.188, 0.043, -0.06], [0.043, 11.655, -0.163], [-0.06, -0.163, 11.04]], "sites_fractional": [["O", 0.5074, 0.0362, 0.4328], ["Al", 0.6565, 0.0621, 0.1563], ["O", 0.5998, 0.6022, 0.1405], ["O", 0.852, 0.1265, 0.6231], ["Ti", 0.9653, 0.7133, 0.2397], ["O", 0.6906, 0.4687, 0.571], ["Ti", 0.4489, 0.8108, 0.8788], ["O", 0.2854, 0.4188, 0.3668], ["Ti", 0.7005, 0.6264, 0.5245], ["O", 0.8047, 0.503, 0.0219], ["O", 0.162, 0.7556, 0.5178], ["Ti", 0.315, 0.297, 0.4664], ["O", 0.2255, 0.2812, 0.1515], ["Ti", 0.043, 0.2289, 0.8514], ["O", 0.4781, 0.7178, 0.0071], ["O", 0.6736, 0.0833, 0.8102], ["Ti", 0.1437, 0.645, 0.629], ["Ti", 0.3158, 0.4195, 0.2065], ["O", 0.2655, 0.0301, 0.1431], ["Ti", 0.1204, 0.8914, 0.4416], ["O", 0.4624, 0.2151, 0.8519], ["O", 0.9855, 0.9605, 0.5194], ["O", 0.4743, 0.6697, 0.7766], ["O", 0.6326, 0.9382, 0.2345], ["O", 0.9339, 0.287, 0.1209], ["Ti", 0.8056, 0.3519, 0.0317], ["O", 0.7257, 0.3902, 0.1996], ["O", 0.3912, 0.9509, 0.9338], ["Ti", 0.4043, 0.5133, 0.7715], ["O", 0.8014, 0.0843, 0.1177], ["O", 0.9958, 0.6002, 0.9499], ["Ti", 0.3915, 0.008, 0.5588], ["O", 0.8317, 0.6937, 0.1424], ["O", 0.9406, 0.8113, 0.3639], ["O", 0.8575, 0.6811, 0.5374], ["O", 0.0613, 0.139, 0.2297], ["O", 0.8944, 0.7858, 0.9083], ["Al", 0.0875, 0.3992, 0.6225], ["Ti", 0.3342, 0.2198, 0.733], ["O", 0.6939, 0.7105, 0.6887], ["O", 0.9855, 0.3406, 0.5097], ["Ti", 0.6042, 0.3458, 0.5825], ["Ti", 0.2044, 0.6489, 0.1349], ["O", 0.076, 0.359, 0.9576], ["Al", 0.0465, 0.5196, 0.3642], ["Al", 0.9094, 0.1523, 0.1966], ["Ti", 0.0609, 0.7578, 0.9157], ["O", 0.4668, 0.3797, 0.7011], ["O", 0.0973, 0.5086, 0.7423], ["O", 0.0229, 0.2952, 0.7205], ["O", 0.1583, 0.8952, 0.9609], ["Al", 0.5268, 0.1862, 0.388], ["O", 0.114, 0.9696, 0.7262], ["O", 0.1152, 0.632, 0.282], ["Ti", 0.4573, 0.7039, 0.186], ["Al", 0.1941, 0.894, 0.1302], ["O", 0.4585, 0.3749, 0.1639], ["O", 0.8768, 0.173, 0.3571], ["O", 0.9419, 0.0961, 0.8253], ["Al", 0.5963, 0.3119, 0.1579], ["Al", 0.5874, 0.605, 0.9794], ["O", 0.6831, 0.5744, 0.3629], ["Ti", 0.84, 0.8348, 0.5012], ["Ti", 0.2312, 0.1451, 0.2411], ["O", 0.6604, 0.2103, 0.4919], ["O", 0.3714, 0.1891, 0.3321], ["O", 0.3698, 0.0454, 0.7339], ["O", 0.8451, 0.8837, 0.6861], ["O", 0.204, 0.6513, 0.9603], ["O", 0.2943, 0.4578, 0.8625], ["O", 0.3522, 0.5829, 0.2022], ["O", 0.3157, 0.8235, 0.7635], ["Ti", 0.424, 0.7176, 0.6197], ["Al", 0.084, 0.3526, 0.1243], ["O", 0.602, 0.1855, 0.2433], ["O", 0.0896, 0.5274, 0.5184], ["O", 0.0728, 0.7679, 0.1145], ["O", 0.6877, 0.7823, 0.455], ["O", 0.4622, 0.8652, 0.5713], ["Ti", 0.1314, 0.5064, 0.9063], ["O", 0.175, 0.2062, 0.4179], ["Al", 0.7872, 0.1206, 0.4755], ["Al", 0.5655, 0.3346, 0.8579], ["O", 0.9087, 0.5677, 0.2999], ["Ti", 0.5226, 0.0545, 0.8802], ["O", 0.6719, 0.2983, 0.7397], ["Ti", 0.5965, 0.9026, 0.3828], ["O", 0.238, 0.3334, 0.6183], ["O", 0.8559, 0.2824, 0.8903], ["O", 0.5891, 0.8819, 0.8382], ["O", 0.204, 0.1787, 0.8236], ["Ti", 0.9578, 0.9981, 0.6839], ["O", 0.522, 0.6342, 0.5393], ["O", 0.4913, 0.7811, 0.3184], ["Ti", 0.7397, 0.7989, 0.8027], ["O", 0.4875, 0.3316, 0.4567], ["O", 0.3046, 0.7815, 0.1474], ["O", 0.3889, 0.1779, 0.5777], ["O", 0.1434, 0.9066, 0.287], ["Ti", 0.7872, 0.1797, 0.7735], ["O", 0.1756, 0.4846, 0.1061], ["O", 0.3029, 0.5998, 0.6498], ["Al", 0.8483, 0.6506, 0.9854], ["O", 0.249, 0.979, 0.4984], ["O", 0.5355, 0.4841, 0.8952], ["Ti", 0.0248, 0.2574, 0.3848], ["O", 0.0568, 0.3851, 0.287], ["O", 0.7065, 0.6783, 0.9183], ["O", 0.0834, 0.734, 0.7569], ["Ti", 0.2451, 0.9531, 0.8218], ["O", 0.7461, 0.9772, 0.452], ["O", 0.564, 0.0707, 0.0283], ["Ti", 0.7472, 0.5509, 0.223], ["O", 0.6425, 0.3031, 0.0015]]}, "run_times": ["r²SCAN and HSE06 on the channel's crystal in our DFT code (8 atoms): 120 s on 16 vCPUs (Intel Xeon).", "melt and quench of the insulator on the channel with PET-MAD, 10 runs (218 atoms): 597 to 5,434 s each on 16 vCPUs (AMD EPYC, Intel Xeon).", "r²SCAN relaxation of the stack in our DFT code, 10 runs (218 atoms): 135 to 480 s each on 16 vCPUs (AMD EPYC, Intel Xeon).", "melt, quench and vibrations of the glass with PET-MAD, on its energy's gradient, 6 runs (114 atoms): 4,438 to 4,756 s each on 4 vCPUs (AMD EPYC).", "r²SCAN relaxation of the glass in our DFT code, 6 runs (114 atoms): 216 to 550 s each on 16 vCPUs (AMD EPYC, Intel Xeon).", "levels of the glass in our DFT code, once with HSE06 and twice with dielectric-dependent PBE0, 6 runs (114 atoms): 362 to 529 s each on 16 vCPUs (AMD EPYC, Intel Xeon)."]}